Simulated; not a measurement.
{"formula": "UFeH6", "space_group": "C2/m", "property": "magnetic ground state among collinear orders", "method": {"name": "r²SCAN", "program": "dft", "known_error": "On compounds of Ce, Yb and the actinides in our tests, it told rightly whether a magnet has a net moment or is an antiferromagnet in 29 of 41, and gave moments to 30 of 43 that have no magnetic order. Its competing phases and elements may have used any of our builds. Put on one zero, their energies agreed within 0.13 meV per atom in nine of ten, but about one magnetic run in fifty ended in another state."}, "notes": ["The moments are spins alone, and a site's is that within a sphere whose radius is about 0.4 of its atom's shortest bond.", "A label such as Fe2 counts that element's sites, in the structure's order.", "The values with spin–orbit coupling rest on a further run, with no atom moved and the spins started along c. All the others leave it out. A small change in an actinide's spin doesn't show that the coupling matters little.", "A partly filled 5f shell has several states in r²SCAN, and a calculation can end in one that is up to 0.1 eV per atom above the lowest, with another gap and another ranking of the magnetic orders. An order of the 5f electrons can distort a crystal far more here than it really does: in our tests it strained a cubic one by 3.5%.", "The moments on uranium are the spins alone, without the orbital moment, which opposes the spin and is usually as large or larger. The real moments on uranium, and their order, may be quite different, or they may vanish.", "r²SCAN puts the filled 5f levels of uranium too high and the empty ones too low, so the real gap may be much wider than r²SCAN's."], "caution": "Some of these results are doubtful; see the notes after them.", "structure": {"cell": {"a": 7.409, "b": 4.332, "c": 7.601, "beta": 107.22}, "sites": [["U", "4i", 0.2291, 0, 0.749], ["Fe", "2a", 0, 0, 0], ["Fe", "2d", 0, 0.5, 0.5], ["H", "4i", 0.2203, 0, 0.0741], ["H", "4i", 0.3062, 0, 0.3495], ["H", "8j", 0.0174, 0.2604, 0.8664], ["H", "8j", 0.0759, 0.2357, 0.4031]], "relaxed_in": "r²SCAN", "starting_structure": "a calculated one from the Alexandria database"}, "values": {"magnetic_order": "ferromagnetic", "kind_of_order_is_decided_in_this_method": false, "net_moment_μB_per_formula_unit": 2.0, "magnetisation_T": 0.4, "site_moments_μB": {"U": 1.76, "Fe2": -0.13, "Fe1": -0.13}, "with_spin_orbit": {"sizes_of_spin_moments_μB": {"U": 1.65}, "net_spin_moment_μB_per_formula_unit": 1.91}, "without_it_on_the_same_k_points": {"sizes_of_spin_moments_μB": {"U": 1.76}, "net_spin_moment_μB_per_formula_unit": 2.0}, "list_of_orders_from_another_structure_or_filling": [{"order": "spins opposed in 2/3 of the U–U pairs at 4.29 Å, half at 4.40 Å and 2/3 at 7.43 Å", "energy_meV_per_magnetic_atom": -36}, {"order": "spins opposed in 2/3 of the U–U pairs at 4.29 Å, 1/3 at 4.40 Å and 1/3 at 7.43 Å", "energy_meV_per_magnetic_atom": -35}, {"order": "spins opposed in 2/3 of the U–U pairs at 4.29 Å, half at 4.40 Å and 1/3 at 7.43 Å", "energy_meV_per_magnetic_atom": -34}, {"order": "spins opposed in 2/3 of the U–U pairs at 4.29 Å, 2/3 at 4.40 Å and 2/3 at 7.43 Å", "energy_meV_per_magnetic_atom": -33}, {"order": "parallel spins", "energy_meV_per_magnetic_atom": 0}]}, "ground_state": {"method": "r²SCAN", "program": "dft", "energy_above_hull_meV_per_atom": 0}, "notes_on_the_results": {"notes": ["By their coarse meshes of k-points, the list's energies can be several meV off.", "The crystal's relaxation began in space group R-3m with 8 atoms in the primitive cell, and didn't keep that symmetry.", "The magnetic order is undecided, since an order that lay near or below parallel spins in rougher runs has no final run on this structure. The values are for the lowest that has one.", "This is the lowest state found from 13 collinear starts. The list's distances and energies, per U, are from rougher runs with fewer k-points, on the structure to which parallel spins first relaxed. With the two compared states relaxed and with the full k-points, the best other state lies 5.3 meV per U higher. The list leaves out further states, from −31 up. In the list, the state at 0 is a metal.", "Parallel spins gain 72 meV per U by a distortion that changes the crystal's symmetry, to which an opposed order led. Much of that gain may come from another filling of the f orbitals, and not from the atoms' moves.", "Another order, which lay 35 meV per U below parallel spins in the rougher runs, has no final run on this state's structure. So their lead may be smaller.", "The list is from before parallel spins gained 72 meV per U, so its differences hold much of that gain, and aren't couplings of the spins."]}}